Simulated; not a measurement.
{"formula": "Bi2O2Te", "space_group": "I4/mmm", "property": "quasiparticle band gap", "method": {"name": "G₀W₀ from HSE06, without phonons or spin–orbit coupling", "program": "dft", "known_error": "We have no test from so narrow a gap in HSE06, and in our tests on nine simple compounds of Tl, Pb or Bi, G₀W₀ from r²SCAN was 0.7 eV too wide on average without spin–orbit coupling."}, "notes": ["Spin–orbit coupling on Bi and Te can narrow the gap by tenths of an eV or more where their p or d states form a band edge, above all a degenerate one.", "The DFT code gives the quasiparticle levels, and our own scripts extrapolate them in plane waves and k-points and interpolate them onto a denser mesh of k-points.", "Coordinates of k are in the reciprocal axes of the conventional cell."], "values": {"band_gap_eV": 0.54, "gap_type": "indirect", "valence_top_at": "zone-boundary point k = (0.5, 0, 0.5)", "conduction_bottom_at": "zone-boundary point k = (0.5, 0.5, 0)", "least_direct_gap_eV": 1.79, "least_direct_gap_at": "Γ", "numerical_error_eV": 0.05, "quasiparticle_weight_at_valence_top": 0.78, "quasiparticle_weight_at_conduction_bottom": 0.81, "gap_between_the_same_states_in_HSE06_eV": 0.3, "gap_between_the_same_states_with_bare_exchange_eV": 4.6, "band_gap_with_spin_orbit_eV": null}, "structure": {"cell": {"a": 3.989, "c": 12.79}, "sites": [["Bi", "4e", 0, 0, 0.3458], ["O", "4d", 0, 0.5, 0.25], ["Te", "2a", 0, 0, 0]], "relaxed_in": "r²SCAN", "starting_structure": "a calculated one from the Materials Project"}, "ground_state": {"method": "r²SCAN", "program": "dft", "energy_above_hull_meV_per_atom": 0, "band_gap_eV": 0.13, "band_gap_with_spin_orbit_eV": 0.0, "magnetic_order": "none"}, "notes_on_the_results": {"notes": ["On 144 k-points, with the screening and the empty bands cut off at 100 eV, G₀W₀'s gap is an unconverged 0.46 eV. Extrapolating the mesh, from 72 and 144 points, changes that by 0.00 eV. Extrapolating the basis, by runs with harder PAW files and cutoffs of up to 400 eV on a coarser mesh, and by a remainder that is fitted to higher cutoffs in small cells, changes it by +0.08 eV. The numerical error is about ±0.05 eV, mostly from the basis.", "The gap with spin–orbit coupling isn't given as a value. The coupling leaves r²SCAN with little or no gap. Adding its shifts all the same would leave 0.33 eV, which may be far out."]}, "run_times": {"this_property": ["G₀W₀@HSE06 quasiparticle energies with their ground state, 2 runs (5 atoms, 260 bands, 100 eV screening cutoff): 26 s (2×2×2 k-mesh) and 2.4 min (72 k-points) on 4 vCPUs (AMD EPYC).", "G₀W₀@HSE06 quasiparticle energies with their ground state, 4 runs (5 atoms): from 55 s (2×2×2 k-mesh, 527 bands, 165 eV screening cutoff) to 14 min (2×2×2 k-mesh, 1,885 bands, 400 eV screening cutoff) on 16 vCPUs, summing to 26 min.", "r²SCAN single point with band energies, 2 runs (5 atoms, 243 k-points): 4 s (bands at 21 k-points) and 4 s (bands at 1 k-point) on 4 vCPUs.", "r²SCAN+SOC single point with band energies (5 atoms, 147 k-points, with a search for the band edges): 24 s on 16 vCPUs (AMD EPYC).", "Together these used 7.2 vCPU-hours."]}}